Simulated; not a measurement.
{"formula": "C9H15NO7", "space_group": "P2_1", "property": "orbital make-up of the electronic states", "method": {"name": "r²SCAN+rVV10, with Löwdin's projections of the states", "program": "our DFT code", "known_error": "In our tests on 61 crystals, our DFT code and VASP agreed within 0.05 eV on a centre and 1 point on a share nine times in ten, but another choice of orbitals often changes a share by 10 to 60% of itself, and typically moves a centre by 0.1 eV, or by 0.3 for an early metal's d and 0.7 for a metal's p."}, "notes": ["Our DFT code projects the states on free atoms' orbitals, made orthogonal by Löwdin's method, and our own script averages over energy, so counts and shares are approximate.", "A shell's centre is the mean energy of the middle 80% of its filled states, over all its element's atoms, and its marks are the means around their 10% and 90% points. Its count includes its share of the bonds, so a formally empty shell has one too.", "What a shell has below the lowest energy that is counted, as in the 2s bands of N, O and F, is left out, so its count can be short.", "Energies are from the valence-band top, and states are counted down to −12 eV. A shell may have gaps between its marks, so its centre is a mean and needn't be a level. Weight in a distant band can pull a mark far out, and the centre too.", "The shares of the highest filled and the lowest empty state are means over any states that are degenerate with them. Those within 0.3 eV can differ, since a flatter band nearby can outweigh that state.", "The rest of the states lies in shells that aren't named, such as most elements' outer s, or in no orbital, as between the atoms.", "The remaining notes are on the crystal's structure and ground state.", "In a crystal of molecules, the gap in r²SCAN+rVV10 was typically 35 to 45% narrower than by G₀W₀ in our tests."], "structure": {"cell": {"a": 8.514, "b": 5.897, "c": 10.701, "beta": 94.97}, "sites": [["C", "2a", 0.0604, 0, 0.2885], ["C", "2a", 0.1419, 0.0541, 0.169], ["C", "2a", 0.1666, 0.2361, 0.4722], ["C", "2a", 0.1661, 0.0304, 0.4073], ["C", "2a", 0.2206, 0.287, 0.1782], ["C", "2a", 0.266, 0.2705, 0.5801], ["C", "2a", 0.2687, 0.8596, 0.454], ["C", "2a", 0.3666, 0.0977, 0.6258], ["C", "2a", 0.369, 0.8915, 0.5622], ["H", "2a", 0.0411, 0.6129, 0.71], ["H", "2a", 0.0144, 0.8271, 0.2799], ["H", "2a", 0.0532, 0.9232, 0.8336], ["H", "2a", 0.0554, 0.0495, 0.0875], ["H", "2a", 0.0866, 0.3703, 0.4381], ["H", "2a", 0.2185, 0.7168, 0.1562], ["H", "2a", 0.2668, 0.4297, 0.6307], ["H", "2a", 0.2694, 0.6429, 0.8753], ["H", "2a", 0.2694, 0.6968, 0.4064], ["H", "2a", 0.3074, 0.1555, 0.8557], ["H", "2a", 0.3055, 0.8975, 0.0621], ["H", "2a", 0.3598, 0.8967, 0.2126], ["H", "2a", 0.4478, 0.7572, 0.5979], ["H", "2a", 0.4768, 0.2251, 0.0674], ["H", "2a", 0.4754, 0.5049, 0.2399], ["O", "2a", 0.1319, 0.4582, 0.1765], ["O", "2a", 0.1703, 0.9006, 0.8441], ["O", "2a", 0.219, 0.1134, 0.904], ["O", "2a", 0.3479, 0.5272, 0.9028], ["O", "2a", 0.3683, 0.2916, 0.1922], ["O", "2a", 0.4492, 0.6621, 0.9891], ["O", "2a", 0.4573, 0.1385, 0.7343], ["N", "2a", 0.2633, 0.8812, 0.1488]], "relaxed_in": "r²SCAN+rVV10", "starting_structure": "a measured one from the Crystallography Open Database"}, "values": {"filled_shells": {"C 2p": {"electrons_per_atom": 2.7, "centre_eV": -5.14, "lower_mark_eV": -9.6, "upper_mark_eV": -1.1}, "H 1s": {"electrons_per_atom": 0.5, "centre_eV": -6.58, "lower_mark_eV": -9.9, "upper_mark_eV": -3.2}, "O 2p": {"electrons_per_atom": 4.6, "centre_eV": -4.37, "lower_mark_eV": -8.3, "upper_mark_eV": -1.2}, "N 2p": {"electrons_per_atom": 3.9, "centre_eV": -8.12, "lower_mark_eV": -9.7, "upper_mark_eV": -4.9}}, "shares_within_0.3_eV_of_the_valence_band_top_percent": {"C 2p": 74, "O 2p": 23, "H 1s": 1, "the rest": 1}, "shares_within_0.3_eV_of_the_conduction_band_bottom_percent": {"C 2p": 69, "O 2p": 15, "H 1s": 5, "the rest": 11}, "shares_of_the_highest_filled_state_percent": {"C 2p": 73, "O 2p": 24, "H 1s": 1, "the rest": 1}, "shares_of_the_lowest_empty_state_percent": {"C 2p": 88, "O 2p": 3, "H 1s": 1, "the rest": 8}}, "ground_state": {"method": "r²SCAN+rVV10", "program": "our DFT code", "energy_above_hull_meV_per_atom": 324, "magnetic_order": "none"}, "run_times": {"this_property": ["Our DFT code, r²SCAN+rVV10 single point with density of states (64 atoms, 45 k-points, 420-point k-mesh for the density of states): 2.6 min on 16 vCPUs (AMD EPYC)."]}}